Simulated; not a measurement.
{"formula": "C12H14MgN4O10", "space_group": "P-1", "property": "relaxed structure and formation energy", "method": {"name": "r²SCAN+rVV10", "program": "dft", "known_error": "On molecular and organic crystals with hydrogen in our tests, none with a Hubbard U, it put 14 formation energies 0.1 eV per atom below their measured enthalpies, and made volumes 5% too small, on average. Its competing phases and elements may have used any of our builds. Put on one zero, their energies agreed within 0.13 meV per atom in nine of ten, but about one magnetic run in fifty ended in another state."}, "notes": ["The hull is built from a list of measured and predicted phases of these elements, in the same method. Most of those were relaxed by a learned potential and then loosely by DFT, which in a few left the potential's cell as it was.", "The formation energy leaves out zero-point energy, which matters with so much hydrogen, and in our tests those of compounds rich in N–H bonds lay 0.06 to 0.19 eV per atom below their measured enthalpies.", "The cohesive energy is relative to free atoms, and not to free molecules.", "An organic compound can lie far above the hull and still keep, since its bonds change only over high barriers.", "The groups are judged by their atoms' distances, and leave out bonds to metals.", "A label such as C1 counts that element's sites, in the structure's order.", "The formation energy is relative to hcp Mg, graphite, O₂ molecules, N₂ molecules and H₂ molecules.", "Our list of phases has no other structure of this formula, so none was compared.", "In a crystal of molecules, the gap in r²SCAN+rVV10 was typically 35 to 45% narrower than by G₀W₀ in our tests."], "structure": {"cell": {"a": 4.819, "b": 8.826, "c": 9.276, "alpha": 105.82, "beta": 99.23, "gamma": 93.32}, "sites": [["Mg", "1a", 0, 0, 0], ["C", "2i", 0.0153, 0.6826, 0.3818], ["C", "2i", 0.0254, 0.5942, 0.2233], ["C", "2i", 0.0902, 0.8699, 0.6041], ["C", "2i", 0.1266, 0.239, 0.3949], ["C", "2i", 0.2369, 0.0189, 0.7149], ["C", "2i", 0.3178, 0.2596, 0.288], ["O", "2i", 0.1519, 0.0695, 0.8381], ["O", "2i", 0.2967, 0.1577, 0.1608], ["O", "2i", 0.27, 0.8214, 0.9961], ["O", "2i", 0.4372, 0.0876, 0.6774], ["O", "2i", 0.4949, 0.379, 0.3358], ["N", "2i", 0.1639, 0.3523, 0.5336], ["N", "2i", 0.172, 0.817, 0.4651], ["H", "2i", 0.0928, 0.5226, 0.8068], ["H", "2i", 0.0678, 0.3394, 0.853], ["H", "2i", 0.2435, 0.5813, 0.2084], ["H", "2i", 0.3311, 0.873, 0.4291], ["H", "2i", 0.3123, 0.4506, 0.5682], ["H", "2i", 0.3647, 0.8317, 0.0997], ["H", "2i", 0.4248, 0.8188, 0.9383]], "relaxed_in": "r²SCAN+rVV10", "before_relaxation": {"source": "a measured one from the Crystallography Open Database", "space_group": "P-1", "cell": {"a": 4.943, "b": 8.75, "c": 9.621, "alpha": 109.18, "beta": 95.14, "gamma": 93.14}, "sites": [["Mg", "1a", 0, 0, 0], ["C", "2i", 0.0089, 0.6811, 0.373], ["C", "2i", 0.0167, 0.5941, 0.2137], ["C", "2i", 0.0912, 0.8628, 0.601], ["C", "2i", 0.1207, 0.2438, 0.3985], ["C", "2i", 0.2466, 0.0094, 0.714], ["C", "2i", 0.3009, 0.2644, 0.2878], ["O", "2i", 0.1722, 0.0584, 0.8405], ["O", "2i", 0.2642, 0.169, 0.1573], ["O", "2i", 0.2764, 0.8243, 0.9988], ["O", "2i", 0.438, 0.0749, 0.6734], ["O", "2i", 0.4834, 0.3775, 0.3362], ["N", "2i", 0.1657, 0.3546, 0.5415], ["N", "2i", 0.1676, 0.812, 0.4581], ["H", "2i", 0.0653, 0.5149, 0.8115], ["H", "2i", 0.0822, 0.3508, 0.8431], ["H", "2i", 0.2026, 0.5915, 0.1922], ["H", "2i", 0.2914, 0.8719, 0.4213], ["H", "2i", 0.2993, 0.4446, 0.5635], ["H", "2i", 0.3646, 0.8428, 0.093], ["H", "2i", 0.406, 0.8164, 0.9426]]}}, "values": {"formation_energy_eV_per_atom": -0.743, "energy_above_hull_meV_per_atom": 116, "cohesive_energy_eV_per_atom": 5.0, "band_gap_eV": 3.74, "gap_is_direct": false, "least_direct_gap_eV": 3.77, "density_g_per_cm3": 1.78, "volume_Å3_per_atom": 9.09, "magnetic_order": "none", "covalent_groups_of_non_metals_per_formula_unit": {"C6H5N2O4": 2, "H2O": 2}, "dimensions_of_bonding": 0, "is_polar": false, "nearest_neighbours_Å": {"O–H": 0.97, "N–H": 1.03, "C–H": 1.09, "C–O": 1.25, "C–N": 1.33, "Mg–O": 1.99}, "neighbours": {"Mg": "6 O (2 at 1.99, 2 at 2.04 and 2 at 2.10 Å) [MgO₆ octahedron, angles 86 to 94°]", "C1": "2 N at 1.33 and 1.34 Å (107° apart) and 1 C at 1.47 Å", "C2": "3 H (2 at 1.09 and 1 at 1.10 Å) and 1 C at 1.47 Å", "C3 and C4": "1 N at 1.38 Å and 2 C at 1.38 to 1.50 Å", "C5 and C6": "2 O at 1.25 to 1.26 Å (124 to 125° apart) and 1 C at 1.49 to 1.50 Å", "O1 and O2": "1 C at 1.25 to 1.26 Å and 1 Mg at 1.99 to 2.04 Å", "O3": "2 H at 0.97 and 0.98 Å (104° apart) and 1 Mg at 2.10 Å", "O4 and O5": "1 C at 1.25 to 1.26 Å", "N1 and N2": "1 H at 1.03 to 1.04 Å and 2 C at 1.33 to 1.38 Å (C–N–C 110 to 111°)", "H1, H2 and H3": "1 C at 1.09 to 1.10 Å", "H4 and H5": "1 N at 1.03 to 1.04 Å, facing 1 O at 1.66 to 1.69 Å (N–H···O 162 to 164°)", "H6": "1 O at 0.97 Å, facing 1 O at 2.04 Å (O–H···O 166°)", "H7": "1 O at 0.98 Å, facing 1 O at 1.78 Å (O–H···O 172°)"}, "lowest_mixture_of_other_formulas": [{"formula": "NH4HCO3", "space_group": "Pccn", "share_of_atoms": 0.427, "formation_energy_eV_per_atom": -0.965, "structure_is_from": "the Materials Project"}, {"formula": "NH4CH2O2N", "space_group": "Ibam", "share_of_atoms": 0.235, "formation_energy_eV_per_atom": -0.731, "structure_is_from": "the Materials Project"}, {"formula": "C", "share_of_atoms": 0.204}, {"formula": "MgCO3", "space_group": "R-3c", "share_of_atoms": 0.122, "formation_energy_eV_per_atom": -2.26, "structure_is_from": "the Materials Project"}, {"formula": "N2", "space_group": "P4_2/mnm", "share_of_atoms": 0.012, "formation_energy_eV_per_atom": -0.047, "structure_is_from": "the Materials Project"}], "energy_above_that_mixture_meV_per_atom": 116}, "measured": ["Measured at 292 K: a = 4.943 Å, b = 8.750 Å, c = 9.621 Å, α = 109.18°, β = 95.14° and γ = 93.14° (Li et al., Acta Crystallographica E, 2009; COD 2222441). The relaxed volume is 4.5% smaller. In the measured cell, the relaxed fractional coordinates put every atom but H within 0.20 Å of its measured place, and every H within 0.28 Å. A measured place of H is often rough, above all where it was found with X-rays, which hardly see H and put it too near the atom that it is bonded to.", "Measured: volume 9.51 Å³/atom (292 K, diffraction)."], "notes_on_the_results": {"notes": ["DFT reaches this structure both by itself and after a learned potential has taken the relaxation's first steps. No distortion of lower symmetry was looked for, except any that an order of spins or orbitals brings, so the crystal may be unstable against one.", "The strongest bonds, judged by their lengths, form separate MgC₁₂O₁₀N₄H₁₄ groups, and the shortest contact between those is O–H at 1.66 Å. Between atoms other than H it is O–N at 2.67 Å.", "No moments survive from a start with parallel spins.", "The band gap is indirect, from a point near k = (0.34, −0.04, 0.17) to Γ. The least direct gap lies at Γ. Here k is in the reciprocal axes of the conventional cell."]}, "run_times": {"relaxation_and_ground_state": ["The learned potential PET-MAD, first guess at the structure, which DFT may not use (41 atoms): 19 s on 4 vCPUs (Intel Xeon).", "r²SCAN+rVV10 single point, 2 runs (41 atoms, 30 k-points, spin-polarised): 15 s each on 16 vCPUs (Intel Xeon).", "r²SCAN+rVV10 relaxation, 4 runs (41 atoms): from 11 s (16 k-points, 6 steps) to 54 s (30 k-points, 14 steps) on 16 vCPUs (Intel Xeon), summing to 1.9 min.", "r²SCAN+rVV10 single point with band energies, 2 runs (41 atoms, 30 k-points): 20 s (bands at 22 k-points) and 31 s (bands at 109 k-points) on 16 vCPUs (Intel Xeon).", "Together these used 52 vCPU-minutes."]}}